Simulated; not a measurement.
{"formula": "Sc4AuZn3", "space_group": "P4/mmm", "property": "Mössbauer parameters", "of": {"nucleus": "197Au"}, "method": {"name": "r²SCAN", "program": "dft", "known_error": "Those of linear gold(I) were 11 to 38% too small, and those of square-planar gold(III) up to 1.9 mm/s off, most of all where the measured one is near zero."}, "notes": ["Spin–orbit coupling is left out, which can move the gradients at and beside Au. In our tests it moved some heavy elements' by next to nothing, and Bi's in Bi₂Se₃ by over half.", "The line was fitted to shifts from −1.47 to +2.45 mm/s, so one outside that range may be further off."], "values": {"sites": {"Au": {"isomer_shift_mm_per_s": null, "quadrupole_splitting_mm_per_s": 0.1, "Vzz_1e21_V_per_m2": 0.99, "asymmetry": 0, "Vzz_axis": "along c"}}}, "structure": {"cell": {"a": 4.728, "c": 6.671}, "sites": [["Sc", "4i", 0, 0.5, 0.2526], ["Au", "1a", 0, 0, 0], ["Zn", "1b", 0, 0, 0.5], ["Zn", "1c", 0.5, 0.5, 0], ["Zn", "1d", 0.5, 0.5, 0.5]], "relaxed_in": "r²SCAN", "starting_structure": "a guess, made by putting other elements into another crystal's structure, and relaxing or resizing it with learned potentials"}, "ground_state": {"method": "r²SCAN", "program": "dft", "energy_above_hull_meV_per_atom": 0, "magnetic_order": "none"}, "notes_on_the_results": {"notes": ["The parameters are for atoms at rest. Velocities are for the γ ray of 77.3 keV. The splitting has the sign of eQVzz, for the ground level's tabulated quadrupole moment Q of +547 mb (Stone, IAEA, INDC(NDS)-0833, 2021).", "At Au the isomer shift comes out as +5.59 mm/s.", "At Au, a coarser mesh of k-points changes the quadrupole splitting by 0.01 mm/s.", "By Löwdin's projections in the DFT code, Au's d orbitals hold 9.56 electrons, and dxy + dx²−y² − (dxz + dyz)/2 − dz² is +0.01, with z along the axis of Vzz. These counts move charge from anions to cations, so they compare only between sites with like neighbours, and to about 0.03 electron. A positive imbalance makes Vzz more positive, but uneven p orbitals, which aren't counted, often outweigh it.", "The isomer shift is against a source in Pt, from the density at the nucleus by a straight line that is fitted to the measured shifts of 12 sites. It misses those by nearly a fifth of their range, so the shift isn't given as a value."]}, "run_times": {"this_property": ["r²SCAN single point with electric field gradients (8 atoms, 2,592 k-points): 58 s on 4 vCPUs (Intel Xeon).", "r²SCAN single point with electric field gradients on a coarser k-mesh as a check (8 atoms, 1,280 k-points): 18 s on 4 vCPUs (Intel Xeon).", "r²SCAN single point (8 atoms, 576 k-points): 20 s on 4 vCPUs (AMD EPYC).", "Together these used 6.4 vCPU-minutes."]}}